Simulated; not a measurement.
{"step": "MoO(CH3)F3* + H* → MoOF3* + CH4*", "face": "Mo(110)", "about": "Part of a network of reactions for the thermal atomic layer deposition of Mo on itself. The slab was cut from the crystal at rev-vdW-DF2's lattice (a = 3.149 Å), and is 6.7 Å thick, with its lowest 50% of atoms held. In rev-vdW-DF2's tests of this slab with Cl, CO and an adatom, a finer k-mesh than the energies' moved an energy of adsorption by up to 0.03 eV (1.5%), a wider cell (where the site was the same) by 0.02 eV (0.8%), and more held layers by 0.02 eV (0.9%), where the percentages are of those energies' mean size. ", "method": "Plane-wave PAW DFT in our DFT code. rev-vdW-DF2 made the structures and vibrations, from starts that learned potentials proposed, and r²SCAN+rVV10, optB88-vdW and RPBE are single points on those structures. optB88-vdW is close kin to rev-vdW-DF2, so their agreement shows little, and RPBE has no dispersion, so it binds large fragments too weakly. A star marks what is adsorbed. Each fragment is alone in its cell on a clean face, where a film that grows is crowded and rough. Energies are electronic, with no zero-point energy unless they say so. The slab is Mo64, with its lowest 32 atoms held, in a cell of 1.12 nm² by 25 Å, with a dipole correction. Its k-mesh is 2×2 shifted for structures and 3×3 for energies, which are extrapolated from a Gaussian smearing of 0.2 eV. Each energy had a search for lower electronic states. rev-vdW-DF2's also tested for a magnet, and the other methods have spin only where it found one. Wavenumbers are with the slab held still, so by the reduced mass the stretch of a bond to one of its atoms is too low, by up to about half where that atom is much the lighter. Reactants and products are each at their lowest found, and apart, from runs that aren't among those timed here. Atoms count as bonded within 1.22 times the sum of their covalent radii plus 0.1 Å, and hollows of different stacking aren't told apart.", "search": "The learned potential PET-MAD began 36 scans and 80 guesses with the bonds half made, and refined the lowest. Another learned potential climbed from 32 copies of the lowest tops. DFT tried 3 of the lowest paths, and a lower one may exist. Moves between sites and conformers are taken to be faster than the step. One calculator jumped between all these structures, which is the likely cause of any warning on its trajectory's energy.", "known_errors": ["Against 15 barriers of small molecules on Ru, Rh, Ir and NiAl, derived from measurements (three are those of functionals that match molecular beams, one of them RPBE), the mean absolute error was 0.41 eV (46% of the mean size) in rev-vdW-DF2, 0.50 (55%) in r²SCAN+rVV10, 0.35 (39%) in optB88-vdW and 0.16 (18%) in RPBE. On average rev-vdW-DF2 put the 7 from the gas 0.56 eV (77%) too low, the 5 splittings on the surface 0.29 eV (31%) too low and the 3 recombinations 0.28 eV (22%) too high. In rev-vdW-DF2, 29 differences between them of over 0.2 eV (0.87 on average) were 58% off, and 86% had the right sign. So rev-vdW-DF2 missed our pass mark (0.2 eV and 25%, with differences under 50% off and 85% right in sign). RPBE met it. Trends between faces are barely tested. No measured case had a halogen, a precursor or a large ligand, or was on Mo or a silicide.", "In all 26 whole reactions that were checked against tabulated enthalpies (of metal halides, carbonyls and RuO₄), all four methods put the way from the gaseous precursor to the film too far uphill, by a mean 1.6 to 1.9 eV a molecule (47% to 57% of the mean size). Their spread doesn't show this error, and how it's shared among the steps is unknown.", "A random 162 steps were searched again on PET-MAD alone, about three times as hard and from another seed. In rev-vdW-DF2 its top was over 0.1 eV lower (about 14% of a typical barrier) in 24, and that much higher in 11. Only 10 of the lower ones were converged saddles that lead to the products, and those were at most 0.5 eV lower.", "As a test of the program alone, VASP made r²SCAN+rVV10 single points on the same structures for 1099 steps of smaller fragments without spin. Its barriers differed from our DFT code's by a mean 0.004 eV (0.6% of their mean size), and by at most 0.03."], "outcome": "On the lowest proposed path DFT couldn't converge this step's saddle, so the barrier is only an estimate, which may be too high or too low. The top is no stationary point: DFT relaxed it with its reacting coordinates held where PET-MAD's path was highest, and with springs on any other bond within the adsorbate that was about to part. ", "reaction_energy_eV": {"rev-vdW-DF2": 0.1, "r²SCAN+rVV10": 0.28, "optB88-vdW": 0.02, "RPBE": -0.54, "range": "0.82 eV, 349% of their mean size (0.26 eV without RPBE)", "signs": "differ, but only by RPBE's"}, "in_rev-vdW-DF2": {"apart": {"MoO(CH3)F3*": "Mo to 4 Mo; C to 1 Mo; H to 1 Mo; F to 1 Mo (×2); O to 3 Mo", "H*": "H to 3 Mo", "MoOF3*": "Mo to 4 Mo; F to 1 Mo (×2); O to 1 Mo", "CH4*": "no bond to the slab"}, "at_the_top": {"bonds_to_the_slab_Å": {"Mo1–Mo(s)": [2.5, 2.61, 2.92, 3.06], "C2–Mo(s)": [2.37, 2.49], "H3–Mo(s)": [2.02], "F6–Mo(s)": [2.21, 2.35], "F8–Mo(s)": [2.33], "O9–Mo(s)": [2.1, 2.14, 2.2], "H10–Mo(s)": [1.86]}, "own_bonds_Å": {"C2–H3": 1.16, "Mo1–F6": 2.18, "Mo1–F7": 1.91, "Mo1–F8": 2.0, "Mo1–O9": 2.12}, "bader_charge_e": -2.19, "bader_charges_e": {"Mo1": 1.35, "C2": -0.39, "F6": -0.71, "F7": -0.64, "F8": -0.68, "O9": -1.11}, "work_function_eV": {"clean": 4.84, "with_it": 4.86}, "d_band_centre_of_the_bonded_atoms_when_clean_eV": -0.21, "largest_move_of_a_slab_atom_Å": 0.15, "wavenumbers_cm-1": "974i 58 89 116 122 146 161 172 189 205 207 250 294 321 332 345 368 389 459 473 577 675 921 1196 1274 1423 1540 2287 2923 2992"}}, "run_times": ["a search for a fragment's poses with the learned potential PET-MAD (73 atoms): 654 s on 16 vCPUs (AMD EPYC).", "a search for a step's saddles with the learned potential PET-MAD (74 atoms): 3,283 s on 16 vCPUs (Intel Xeon).", "rev-vdW-DF2 search for a saddle and its ends in our DFT code, with the learned potential PET-MAD choosing the steps (74 atoms): 5,194 s on 16 vCPUs (AMD EPYC).", "rev-vdW-DF2 relaxation of a slab in our DFT code (64 atoms): 29 s on 16 vCPUs (AMD EPYC).", "rev-vdW-DF2 single point on a slab in our DFT code, with a search for lower electronic states, 3 runs (64 to 74 atoms): 20 to 312 s each on 16 vCPUs (AMD EPYC).", "r²SCAN+rVV10 single point on a slab in our DFT code, with a search for lower electronic states, 2 runs (64 to 74 atoms): 166 to 295 s each on 16 vCPUs (AMD EPYC, Intel Xeon).", "optB88-vdW single point on a slab in our DFT code, with a search for lower electronic states, 2 runs (64 to 74 atoms): 41 to 64 s each on 16 vCPUs (AMD EPYC).", "RPBE single point on a slab in our DFT code, with a search for lower electronic states, 2 runs (64 to 74 atoms): 45 to 64 s each on 16 vCPUs (AMD EPYC).", "searches for saddles and their ends with a learned potential, and not DFT (74 atoms): 41 s on one shared H100.", "rev-vdW-DF2 force constants of an adsorbate by finite differences in our DFT code, 2 runs (74 atoms): 532 to 573 s each on 16 vCPUs (AMD EPYC)."]}